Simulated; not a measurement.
{"formula": "CuIn5S8", "space_group": "F-43m", "property": "surface energy and band edges", "of": {"face": "(1 0 0)", "terminations": ["Cu, with 2 S at 1.24 Å beneath it as cut", "2 S, with In2S2 at 0.14 Å beneath it as cut"]}, "method": {"name": "r²SCAN on a slab", "program": "dft"}, "notes": ["The cut breaks 6.9 In–S (2.66 Å) and 3.5 Cu–S (2.36 Å) bonds per nm², for the two new faces together.", "The slab's two sides differ, so its energy and stress are their means, and any pair of numbers is in the order of the terminations.", "The slab is bare and stoichiometric. A learned potential (PET-OMat) chose its cut.", "The remaining notes are on the crystal's structure and ground state.", "r²SCAN puts Cu's and Ag's filled d levels too high, so such a compound's gap is typically 0.6 to 1.1 eV too narrow, and can close."], "caution": "Some of these results are doubtful; see the notes after them.", "structure": {"cell": {"a": 10.729}, "sites": [["Cu", "4a", 0, 0, 0], ["In", "4c", 0.25, 0.25, 0.25], ["In", "16e", 0.6313, 0.6313, 0.6313], ["S", "16e", 0.3839, 0.3839, 0.3839], ["S", "16e", 0.8732, 0.8732, 0.8732]], "relaxed_in": "r²SCAN", "starting_structure": "a calculated one from the Materials Project", "slab": {"atoms": 42, "thickness_A": 16.1, "surface_cell": {"a": 7.59, "b": 7.59, "gamma": 90.0}}}, "values": {"mean_surface_energy_J_per_m2": null, "ionisation_energy_eV": null, "electron_affinity_eV": null}, "ground_state": {"method": "r²SCAN", "program": "dft", "energy_above_hull_meV_per_atom": 0, "magnetic_order": "none"}, "notes_on_the_results": {"notes": ["As cut, the slab seems to have an electric field inside, from a polar cut or from charge that passes between its sides, and it wasn't relaxed. Another termination of this face needn't have one. Such a field tilts a slab's levels, and makes its energy depend on its thickness. So its figures are unreliable, and none is given as a value.", "The remaining notes are on the crystal's structure and ground state.", "Learned potentials relaxed some other structures of this formula and put them higher, and DFT didn't calculate them, so one may still be lower."], "on_the_method": {"known_error": "None applies, since it gives no value."}}, "run_times": {"this_property": ["The learned potential PET-OMat, first guess at the structure, which DFT may not use (14 atoms): 8 s on 4 vCPUs (AMD EPYC).", "The learned potential PET-OMat, screening and relaxations of candidate slabs, 3 runs (at most 128 atoms): from 59 s (1 face) to 5.6 min (8 faces) on 16 vCPUs, summing to 7.9 min.", "r²SCAN single point, 15 runs: from 19 s (42 atoms, 16 k-points, cell with vacuum) to 86 s (42 atoms, 64 k-points, cell with vacuum) on 16 vCPUs (AMD EPYC), summing to 11 min.", "r²SCAN single point, 7 runs: from 28 s (14 atoms, 96 k-points) to 2.4 min (14 atoms, 704 k-points) on 4 vCPUs (AMD EPYC), summing to 6.5 min.", "r²SCAN relaxation in a fixed cell, 7 runs (cell with vacuum): from 16 s (28 atoms, 9 k-points, 5 steps) to 1.9 min (84 atoms, 6 k-points, 6 steps) on 16 vCPUs (AMD EPYC), summing to 5.2 min.", "r²SCAN single point with band energies, 2 runs (bands at 14 k-points, cell with vacuum): 1.7 min (70 atoms, 12 k-points) and 2.6 min (84 atoms, 8 k-points) on 16 vCPUs (AMD EPYC).", "r²SCAN single point with band energies (14 atoms, 4×4×4 k-mesh, bands at 1 k-point): 11 s on 4 vCPUs (AMD EPYC).", "HSE06 single point with band energies (14 atoms, 4×4×4 k-mesh, bands at 1 k-point): 53 s on 16 vCPUs (AMD EPYC).", "HSE06 single point, 3 runs (cell with vacuum): from 62 s (28 atoms, 9 k-points) to 5.1 min (56 atoms, 6 k-points) on 16 vCPUs (AMD EPYC), summing to 9.4 min.", "Together these used 11 vCPU-hours.", "These runs were for 5 cuts of its faces together."]}}